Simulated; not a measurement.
{"series": "Monolayers of α-In₂Se₃'s type, with O and X", "what_changes": "the element X", "about": "These values are gathered from the members' own records, and the series may have further members that aren't given here. A pair of members is compared in the methods that have both. The methods disagree on it if two put it in opposite orders, each by more than any stated margin, and it's otherwise too close to tell if one is within that margin. Signs are counted likewise. A percentage is null where the mean size is within the margin. Agreement between methods doesn't show that they're right.", "quantities": [{"quantity": "the size of the polarisation, in pC/m", "methods_and_checks": ["Plane-wave PAW DFT in VASP, for free-standing layers with static nuclei, each in its method's own structure. Any values in HSE06 or the RPA are instead single points on the r²SCAN+rVV10 structures. Each layer's type of structure is assumed, and it may never have been made in that form. The cell is hexagonal, with 5 atoms. In the polar form the planes are stacked as AbBcA from the bottom, so that the lower metal is fourfold and the upper one sixfold, and reversal swaps those. The polar shift is the middle anion's height over the metals' mean. A metal counts as sixfold if its second distance to that anion is under 1.38 times its first, unless both metals' are over 1.3 times and they have slid over 0.3 of the lattice constant from the stacking AbCaB. The barrier is the top of the path over the polar form, with that form's lattice held. Polarisations, energies and gaps weren't checked against measurements. r²SCAN+rVV10's polar displacements are 21% off those measured in bulk crystals."], "members": [{"member": "Al₂O₃", "note": "In r²SCAN+rVV10, r²SCAN, PBEsol and LDA another form lies lower. In PBEsol and LDA its path has a deeper well, and so a climb that is greater than the barrier.", "r²SCAN+rVV10": 36.89, "r²SCAN": 36.73, "PBEsol": 34.14, "LDA": 35.51, "HSE06": 37.38}, {"member": "Ga₂O₃", "r²SCAN+rVV10": 25.35, "r²SCAN": 25.12, "PBEsol": 22.9, "LDA": 24.24, "HSE06": 26.84}, {"member": "In₂O₃", "note": "In r²SCAN+rVV10 it's unstable, and is left out. In r²SCAN+rVV10, r²SCAN, PBEsol and LDA another form lies lower. In r²SCAN, PBEsol and LDA its path has a deeper well, and so a climb that is greater than the barrier. In r²SCAN+rVV10, r²SCAN, PBEsol and LDA its energies are single points with 24×24 k-points, which is finer than in most cases.", "r²SCAN": 21.92, "PBEsol": 19.74, "LDA": 20.59}], "agreement": {"margin": 0.1, "all methods": {"on_each_member's_sign": {"agree": 3, "disagree": 0}, "on_each_pair's_order": {"agree": 3, "disagree": 0}}, "PBEsol against r²SCAN": {"on_each_member's_sign": {"agree": 3, "disagree": 0}, "on_each_pair's_order": {"agree": 3, "disagree": 0}, "mean_difference": -2.33, "mean_absolute_difference_as_percent_of_the_mean_size": 8.3, "mean_absolute_difference_in_changes_between_members_as_percent_of_their_mean_size": 2.8}, "LDA against r²SCAN": {"on_each_member's_sign": {"agree": 3, "disagree": 0}, "on_each_pair's_order": {"agree": 3, "disagree": 0}, "mean_difference": -1.14, "mean_absolute_difference_as_percent_of_the_mean_size": 4.1, "mean_absolute_difference_in_changes_between_members_as_percent_of_their_mean_size": 3.0}, "r²SCAN+rVV10 against r²SCAN": {"on_each_member's_sign": {"agree": 2, "disagree": 0}, "on_each_pair's_order": {"agree": 1, "disagree": 0}, "mean_difference": 0.195, "mean_absolute_difference_as_percent_of_the_mean_size": 0.6, "mean_absolute_difference_in_changes_between_members_as_percent_of_their_mean_size": 0.6}, "HSE06 against r²SCAN": {"on_each_member's_sign": {"agree": 2, "disagree": 0}, "on_each_pair's_order": {"agree": 1, "disagree": 0}, "mean_difference": 1.19, "mean_absolute_difference_as_percent_of_the_mean_size": 3.8, "mean_absolute_difference_in_changes_between_members_as_percent_of_their_mean_size": 9.2}}}, {"quantity": "the barrier to uniform reversal with the lattice held, in meV per cell", "methods_and_checks": ["Plane-wave PAW DFT in VASP, for free-standing layers with static nuclei, each in its method's own structure. Any values in HSE06 or the RPA are instead single points on the r²SCAN+rVV10 structures. Each layer's type of structure is assumed, and it may never have been made in that form. The cell is hexagonal, with 5 atoms. In the polar form the planes are stacked as AbBcA from the bottom, so that the lower metal is fourfold and the upper one sixfold, and reversal swaps those. The polar shift is the middle anion's height over the metals' mean. A metal counts as sixfold if its second distance to that anion is under 1.38 times its first, unless both metals' are over 1.3 times and they have slid over 0.3 of the lattice constant from the stacking AbCaB. The barrier is the top of the path over the polar form, with that form's lattice held. Polarisations, energies and gaps weren't checked against measurements. r²SCAN+rVV10's polar displacements are 21% off those measured in bulk crystals."], "members": [{"member": "Al₂O₃", "note": "In r²SCAN+rVV10, r²SCAN, PBEsol and LDA another form lies lower. In PBEsol and LDA its path has a deeper well, and so a climb that is greater than the barrier.", "r²SCAN+rVV10": 96.14, "r²SCAN": 108.42, "PBEsol": 57.99, "LDA": 54.92, "HSE06": 91.26}, {"member": "Ga₂O₃", "r²SCAN+rVV10": 83.65, "r²SCAN": 111.68, "PBEsol": 82.26, "LDA": 72.85, "HSE06": 140.91}, {"member": "In₂O₃", "note": "In r²SCAN+rVV10 it's unstable, and is left out. In r²SCAN+rVV10, r²SCAN, PBEsol and LDA another form lies lower. In r²SCAN, PBEsol and LDA its path has a deeper well, and so a climb that is greater than the barrier. In r²SCAN+rVV10, r²SCAN, PBEsol and LDA its energies are single points with 24×24 k-points, which is finer than in most cases.", "r²SCAN": 0.44, "PBEsol": 0.79, "LDA": 0.41}], "agreement": {"margin": 0.5, "all methods": {"on_each_member's_sign": {"agree": 2, "disagree": 0, "too_close_to_tell": 1}, "on_each_pair's_order": {"agree": 2, "disagree": 1}}, "PBEsol against r²SCAN": {"on_each_member's_sign": {"agree": 2, "disagree": 0, "too_close_to_tell": 1}, "on_each_pair's_order": {"agree": 3, "disagree": 0}, "mean_difference": -26.5, "mean_absolute_difference_as_percent_of_the_mean_size": 36.4, "mean_absolute_difference_in_changes_between_members_as_percent_of_their_mean_size": 45.6}, "LDA against r²SCAN": {"on_each_member's_sign": {"agree": 2, "disagree": 0, "too_close_to_tell": 1}, "on_each_pair's_order": {"agree": 3, "disagree": 0}, "mean_difference": -30.8, "mean_absolute_difference_as_percent_of_the_mean_size": 41.9, "mean_absolute_difference_in_changes_between_members_as_percent_of_their_mean_size": 48.1}, "r²SCAN+rVV10 against r²SCAN": {"on_each_member's_sign": {"agree": 2, "disagree": 0}, "on_each_pair's_order": {"agree": 0, "disagree": 1}, "mean_difference": -20.2, "mean_absolute_difference_as_percent_of_the_mean_size": 18.3, "mean_absolute_difference_in_changes_between_members_as_percent_of_their_mean_size": 483.1}, "HSE06 against r²SCAN": {"on_each_member's_sign": {"agree": 2, "disagree": 0}, "on_each_pair's_order": {"agree": 1, "disagree": 0}, "mean_difference": 6.03, "mean_absolute_difference_as_percent_of_the_mean_size": 21.1, "mean_absolute_difference_in_changes_between_members_as_percent_of_their_mean_size": 1423.0}}}, {"quantity": "the energy with sixfold metals and the middle anion centred (AbCaB) over the polar form's, on that form's lattice, in meV per cell", "methods_and_checks": ["Plane-wave PAW DFT in VASP, for free-standing layers with static nuclei, each in its method's own structure. Any values in HSE06 or the RPA are instead single points on the r²SCAN+rVV10 structures. Each layer's type of structure is assumed, and it may never have been made in that form. The cell is hexagonal, with 5 atoms. In the polar form the planes are stacked as AbBcA from the bottom, so that the lower metal is fourfold and the upper one sixfold, and reversal swaps those. The polar shift is the middle anion's height over the metals' mean. A metal counts as sixfold if its second distance to that anion is under 1.38 times its first, unless both metals' are over 1.3 times and they have slid over 0.3 of the lattice constant from the stacking AbCaB. The barrier is the top of the path over the polar form, with that form's lattice held. Polarisations, energies and gaps weren't checked against measurements. r²SCAN+rVV10's polar displacements are 21% off those measured in bulk crystals."], "members": [{"member": "Al₂O₃", "note": "In r²SCAN+rVV10, r²SCAN, PBEsol and LDA another form lies lower. In PBEsol and LDA its path has a deeper well, and so a climb that is greater than the barrier.", "r²SCAN+rVV10": 22.94, "r²SCAN": 49.75, "PBEsol": -44.2, "LDA": -66.44, "HSE06": 25.64}, {"member": "Ga₂O₃", "r²SCAN+rVV10": 89.23, "r²SCAN": 129.73, "PBEsol": 98.15, "LDA": 73.75, "HSE06": 159.86}, {"member": "In₂O₃", "note": "In r²SCAN+rVV10 it's unstable, and is left out. In r²SCAN+rVV10, r²SCAN, PBEsol and LDA another form lies lower. In r²SCAN, PBEsol and LDA its path has a deeper well, and so a climb that is greater than the barrier. In r²SCAN+rVV10, r²SCAN, PBEsol and LDA its energies are single points with 24×24 k-points, which is finer than in most cases.", "r²SCAN": -316.33, "PBEsol": -290.25, "LDA": -331.51}], "agreement": {"margin": 0.5, "all methods": {"on_each_member's_sign": {"agree": 2, "disagree": 1}, "on_each_pair's_order": {"agree": 3, "disagree": 0}}, "PBEsol against r²SCAN": {"on_each_member's_sign": {"agree": 2, "disagree": 1}, "on_each_pair's_order": {"agree": 3, "disagree": 0}, "mean_difference": -33.1, "mean_absolute_difference_as_percent_of_the_mean_size": 30.6, "mean_absolute_difference_in_changes_between_members_as_percent_of_their_mean_size": 26.9}, "LDA against r²SCAN": {"on_each_member's_sign": {"agree": 2, "disagree": 1}, "on_each_pair's_order": {"agree": 3, "disagree": 0}, "mean_difference": -62.4, "mean_absolute_difference_as_percent_of_the_mean_size": 37.8, "mean_absolute_difference_in_changes_between_members_as_percent_of_their_mean_size": 22.6}, "r²SCAN+rVV10 against r²SCAN": {"on_each_member's_sign": {"agree": 2, "disagree": 0}, "on_each_pair's_order": {"agree": 1, "disagree": 0}, "mean_difference": -33.7, "mean_absolute_difference_as_percent_of_the_mean_size": 37.5, "mean_absolute_difference_in_changes_between_members_as_percent_of_their_mean_size": 17.1}, "HSE06 against r²SCAN": {"on_each_member's_sign": {"agree": 2, "disagree": 0}, "on_each_pair's_order": {"agree": 1, "disagree": 0}, "mean_difference": 3.01, "mean_absolute_difference_as_percent_of_the_mean_size": 30.2, "mean_absolute_difference_in_changes_between_members_as_percent_of_their_mean_size": 67.8}}}, {"quantity": "the polar shift, in Å", "methods_and_checks": ["Plane-wave PAW DFT in VASP, for free-standing layers with static nuclei, each in its method's own structure. Any values in HSE06 or the RPA are instead single points on the r²SCAN+rVV10 structures. Each layer's type of structure is assumed, and it may never have been made in that form. The cell is hexagonal, with 5 atoms. In the polar form the planes are stacked as AbBcA from the bottom, so that the lower metal is fourfold and the upper one sixfold, and reversal swaps those. The polar shift is the middle anion's height over the metals' mean. A metal counts as sixfold if its second distance to that anion is under 1.38 times its first, unless both metals' are over 1.3 times and they have slid over 0.3 of the lattice constant from the stacking AbCaB. The barrier is the top of the path over the polar form, with that form's lattice held. Polarisations, energies and gaps weren't checked against measurements. r²SCAN+rVV10's polar displacements are 21% off those measured in bulk crystals."], "members": [{"member": "Al₂O₃", "note": "In r²SCAN+rVV10, r²SCAN, PBEsol and LDA another form lies lower. In PBEsol and LDA its path has a deeper well, and so a climb that is greater than the barrier.", "r²SCAN+rVV10": 0.203, "r²SCAN": 0.203, "PBEsol": 0.211, "LDA": 0.212}, {"member": "Ga₂O₃", "r²SCAN+rVV10": 0.244, "r²SCAN": 0.243, "PBEsol": 0.246, "LDA": 0.248}, {"member": "In₂O₃", "note": "In r²SCAN+rVV10 it's unstable, and is left out. In r²SCAN+rVV10, r²SCAN, PBEsol and LDA another form lies lower. In r²SCAN, PBEsol and LDA its path has a deeper well, and so a climb that is greater than the barrier. In r²SCAN+rVV10, r²SCAN, PBEsol and LDA its energies are single points with 24×24 k-points, which is finer than in most cases.", "r²SCAN": 0.332, "PBEsol": 0.343, "LDA": 0.344}], "agreement": {"margin": 0.01, "all methods": {"on_each_member's_sign": {"agree": 3, "disagree": 0}, "on_each_pair's_order": {"agree": 3, "disagree": 0}}, "PBEsol against r²SCAN": {"on_each_member's_sign": {"agree": 3, "disagree": 0}, "on_each_pair's_order": {"agree": 3, "disagree": 0}, "mean_difference": 0.00733, "mean_absolute_difference_as_percent_of_the_mean_size": 2.8, "mean_absolute_difference_in_changes_between_members_as_percent_of_their_mean_size": 6.2}, "LDA against r²SCAN": {"on_each_member's_sign": {"agree": 3, "disagree": 0}, "on_each_pair's_order": {"agree": 3, "disagree": 0}, "mean_difference": 0.00867, "mean_absolute_difference_as_percent_of_the_mean_size": 3.3, "mean_absolute_difference_in_changes_between_members_as_percent_of_their_mean_size": 5.4}, "r²SCAN+rVV10 against r²SCAN": {"on_each_member's_sign": {"agree": 2, "disagree": 0}, "on_each_pair's_order": {"agree": 1, "disagree": 0}, "mean_difference": 0.0005, "mean_absolute_difference_as_percent_of_the_mean_size": 0.2, "mean_absolute_difference_in_changes_between_members_as_percent_of_their_mean_size": 2.5}}}, {"quantity": "the gap, in eV", "methods_and_checks": ["Plane-wave PAW DFT in VASP, for free-standing layers with static nuclei, each in its method's own structure. Any values in HSE06 or the RPA are instead single points on the r²SCAN+rVV10 structures. Each layer's type of structure is assumed, and it may never have been made in that form. The cell is hexagonal, with 5 atoms. In the polar form the planes are stacked as AbBcA from the bottom, so that the lower metal is fourfold and the upper one sixfold, and reversal swaps those. The polar shift is the middle anion's height over the metals' mean. A metal counts as sixfold if its second distance to that anion is under 1.38 times its first, unless both metals' are over 1.3 times and they have slid over 0.3 of the lattice constant from the stacking AbCaB. The barrier is the top of the path over the polar form, with that form's lattice held. Polarisations, energies and gaps weren't checked against measurements. r²SCAN+rVV10's polar displacements are 21% off those measured in bulk crystals."], "members": [{"member": "Al₂O₃", "note": "In r²SCAN+rVV10, r²SCAN, PBEsol and LDA another form lies lower. In PBEsol and LDA its path has a deeper well, and so a climb that is greater than the barrier.", "r²SCAN+rVV10": 3.151, "r²SCAN": 3.179, "PBEsol": 2.448, "PBEsol with spin–orbit coupling": 2.446, "LDA": 2.486, "HSE06": 4.103}, {"member": "Ga₂O₃", "r²SCAN+rVV10": 1.928, "r²SCAN": 1.929, "PBEsol": 1.457, "PBEsol with spin–orbit coupling": 1.454, "LDA": 1.462, "HSE06": 2.98}, {"member": "In₂O₃", "note": "In r²SCAN+rVV10 it's unstable, and is left out. In r²SCAN+rVV10, r²SCAN, PBEsol and LDA another form lies lower. In r²SCAN, PBEsol and LDA its path has a deeper well, and so a climb that is greater than the barrier. In r²SCAN+rVV10, r²SCAN, PBEsol and LDA its energies are single points with 24×24 k-points, which is finer than in most cases.", "r²SCAN": 0.648, "PBEsol": 0.361, "PBEsol with spin–orbit coupling": 0.356, "LDA": 0.328}], "agreement": {"margin": 0.02, "all methods": {"on_each_member's_sign": {"agree": 3, "disagree": 0}, "on_each_pair's_order": {"agree": 3, "disagree": 0}}, "PBEsol against r²SCAN": {"on_each_member's_sign": {"agree": 3, "disagree": 0}, "on_each_pair's_order": {"agree": 3, "disagree": 0}, "mean_difference": -0.497, "mean_absolute_difference_as_percent_of_the_mean_size": 25.9, "mean_absolute_difference_in_changes_between_members_as_percent_of_their_mean_size": 17.5}, "PBEsol with spin–orbit coupling against r²SCAN": {"on_each_member's_sign": {"agree": 3, "disagree": 0}, "on_each_pair's_order": {"agree": 3, "disagree": 0}, "mean_difference": -0.5, "mean_absolute_difference_as_percent_of_the_mean_size": 26.1, "mean_absolute_difference_in_changes_between_members_as_percent_of_their_mean_size": 17.4}, "LDA against r²SCAN": {"on_each_member's_sign": {"agree": 3, "disagree": 0}, "on_each_pair's_order": {"agree": 3, "disagree": 0}, "mean_difference": -0.493, "mean_absolute_difference_as_percent_of_the_mean_size": 25.7, "mean_absolute_difference_in_changes_between_members_as_percent_of_their_mean_size": 14.7}, "r²SCAN+rVV10 against r²SCAN": {"on_each_member's_sign": {"agree": 2, "disagree": 0}, "on_each_pair's_order": {"agree": 1, "disagree": 0}, "mean_difference": -0.0145, "mean_absolute_difference_as_percent_of_the_mean_size": 0.6, "mean_absolute_difference_in_changes_between_members_as_percent_of_their_mean_size": 2.2}, "HSE06 against r²SCAN": {"on_each_member's_sign": {"agree": 2, "disagree": 0}, "on_each_pair's_order": {"agree": 1, "disagree": 0}, "mean_difference": 0.987, "mean_absolute_difference_as_percent_of_the_mean_size": 38.7, "mean_absolute_difference_in_changes_between_members_as_percent_of_their_mean_size": 10.2}}}]}